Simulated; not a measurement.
{"formula": "Sc2Pd3Si2", "space_group": "Pbam", "property": "electric field gradients and quadrupole couplings", "method": {"name": "r²SCAN", "program": "our DFT code", "known_error": "In our tests on 74 crystals, 83 quadrupole couplings of various elements lay typically 10% from the measured ones, and within 25% four times in five, though small ones can be far off."}, "notes": ["The gradients are for atoms at rest. Vzz is the tensor's principal value of largest size. A coupling is the size of eQVzz/h, for the isotope's tabulated quadrupole moment Q (Stone, IAEA, INDC(NDS)-0833, 2021). A site's number counts its element's sites in the structure's order."], "caution": "Some of these results are doubtful; see the notes after them.", "values": {"sites": {"Sc": {"Vzz_1e21_V_per_m2": 1.75, "asymmetry": 0.77, "Vzz_axis": "at 83° to its shortest bond (to Si)", "isotope": "45Sc", "quadrupole_coupling_size_MHz": 9.29, "highest_NQR_line_MHz": 1.86}, "Pd1": {"Vzz_1e21_V_per_m2": 3.44, "asymmetry": 0.57, "isotope": "105Pd", "quadrupole_coupling_size_MHz": 54.9, "highest_NQR_line_MHz": 15.6}, "Pd2": {"Vzz_1e21_V_per_m2": 5.5, "asymmetry": 0.22, "isotope": "105Pd", "quadrupole_coupling_size_MHz": 87.8, "highest_NQR_line_MHz": 26.1}, "Si": {"Vzz_1e21_V_per_m2": -2.22, "asymmetry": 0.84}}}, "structure": {"cell": {"a": 6.406, "b": 8.732, "c": 4.032}, "sites": [["Sc", "4g", 0.1087, 0.3288, 0], ["Pd", "2a", 0, 0, 0], ["Pd", "4h", 0.1917, 0.5848, 0.5], ["Si", "4h", 0.0759, 0.8529, 0.5]], "relaxed_in": "r²SCAN", "starting_structure": "a calculated one, made by putting other elements into a structure from the Materials Project or the Crystallography Open Database and relaxing it with the learned potential PET-OMat"}, "ground_state": {"method": "r²SCAN", "program": "our DFT code", "energy_above_hull_meV_per_atom": 0, "magnetic_order": "none"}, "notes_on_the_results": {"notes": ["The gradient at Pd1 and Pd2 is what is left of large parts that cancel. In our repeats of gradients over 0.3 × 10²¹ V/m² that passed our other checks, our DFT code's and VASP's sizes differed by over a quarter at 3 of 36 sites of Pd and 12 of 55 of Pt.", "At Pd1, Pd2 and Si, a coarser mesh of k-points may change the gradient by up to a quarter, or by 0.04 × 10²¹ V/m² where it is small.", "Where the asymmetry is near 1, Vzz's sign and axis say little."]}, "run_times": {"this_property": ["Our DFT code, r²SCAN single point with electric field gradients, 2 runs (14 atoms): 11 s (420 k-points) and 18 s (770 k-points) on 16 vCPUs (AMD EPYC)."]}}